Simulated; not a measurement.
{"formula": "Tl4GeSiSe6", "space_group": "P1", "property": "relaxed structure and formation energy", "method": {"name": "r²SCAN+rVV10", "program": "our DFT code"}, "notes": ["A learned potential took the relaxation's first steps, and DFT finished it. No distortion of lower symmetry was looked for, except any that an order of spins or orbitals brings, so the crystal may be unstable against one.", "The values with spin–orbit coupling rest on a further run, with no atom moved. All the others leave it out. In our tests on six compounds, our DFT code and VASP differed by 0.01 eV per atom on average in the coupling's effect on the formation energy.", "The hull is built from a list of measured and predicted phases of these elements, in the same method. Most of those were relaxed by a learned potential and then loosely by DFT, which in a few left the potential's cell as it was.", "Without spin–orbit coupling, which lowers free atoms of Tl, Pb, Bi and Po, the cohesive energy is too high.", "A label such as Tl1 counts that element's sites, in the structure's order.", "Our list of phases has no other structure of this formula, so none was compared.", "The gap in r²SCAN+rVV10 is typically 20 to 30% too narrow, by our tests."], "values": {"formation_energy_eV_per_atom": -0.489, "energy_above_hull_meV_per_atom": 0, "cohesive_energy_eV_per_atom": 3.36, "band_gap_eV": 1.42, "gap_is_direct": false, "least_direct_gap_eV": 1.54, "density_g_per_cm3": 6.7, "volume_Å3_per_atom": 28.77, "magnetic_order": "none", "formation_energy_with_spin_orbit_eV_per_atom": -0.442, "band_gap_with_spin_orbit_eV": 1.35, "least_direct_gap_with_spin_orbit_eV": 1.45, "dimensions_of_bonding": 3, "is_polar": true, "nearest_neighbours_Å": {"Si–Se": 2.23, "Ge–Se": 2.31, "Tl–Se": 3.06}, "neighbours": {"Tl1": "8 Se at 3.16 to 3.82 Å [1 more Se at 4.40 Å]", "Tl2": "6 Se at 3.06 to 3.60 Å [1 more Se at 3.72 Å]", "Tl3": "7 Se at 3.09 to 3.63 Å", "Tl4": "8 Se at 3.18 to 3.85 Å [1 more Se at 4.41 Å]", "Ge": "4 Se at 2.31 to 2.42 Å [GeSe₄ tetrahedron, angles 94 to 117°]", "Si": "4 Se (1 at 2.23, 1 at 2.24 and 2 at 2.33 Å) [SiSe₄ tetrahedron, angles 99 to 116°]", "Se1": "1 Si at 2.33 Å, 1 Ge at 2.41 Å (Si–Se–Ge 84°) and 5 Tl at 3.50 to 3.76 Å", "Se2": "1 Si at 2.23 Å and 5 Tl at 3.17 to 3.57 Å", "Se3": "1 Ge at 2.32 Å and 5 Tl (4 at 3.09 to 3.34 and 1 at 3.79 Å)", "Se4": "1 Si at 2.24 Å and 4 Tl at 3.06 to 3.37 Å", "Se5": "1 Si at 2.33 Å, 1 Ge at 2.42 Å (Si–Se–Ge 84°) and 4 Tl at 3.51 to 3.63 Å", "Se6": "1 Ge at 2.31 Å and 5 Tl at 3.23 to 3.55 Å"}, "shortest_distances_of_other_pairs_Å": {"Ge–Si": 3.17, "Tl–Si": 3.67, "Tl–Ge": 3.68, "Tl–Tl": 3.97}, "lowest_mixture_of_other_formulas": [{"formula": "Tl2GeSe3", "space_group": "P-1", "share_of_atoms": 0.5, "formation_energy_eV_per_atom": -0.432, "structure_is_from": "the Materials Project"}, {"formula": "Tl2SiSe3", "space_group": "P-1", "share_of_atoms": 0.5, "formation_energy_eV_per_atom": -0.548, "structure_is_from": "the Materials Project"}], "energy_above_that_mixture_meV_per_atom": 0}, "structure": {"cell": {"a": 6.885, "b": 6.84, "c": 8.713, "alpha": 91.09, "beta": 68.76, "gamma": 66.8}, "sites": [["Tl", "1a", 0, 0, 0], ["Tl", "1a", 0.1368, 0.2649, 0.4369], ["Tl", "1a", 0.6326, 0.6215, 0.2258], ["Tl", "1a", 0.7756, 0.8828, 0.6642], ["Ge", "1a", 0.4544, 0.4885, 0.6471], ["Si", "1a", 0.3177, 0.3938, 0.0164], ["Se", "1a", 0.1142, 0.4689, 0.8451], ["Se", "1a", 0.1291, 0.6552, 0.2442], ["Se", "1a", 0.3674, 0.8394, 0.6001], ["Se", "1a", 0.3998, 0.0559, 0.0654], ["Se", "1a", 0.6528, 0.4087, 0.8332], ["Se", "1a", 0.6538, 0.2158, 0.413]], "relaxed_in": "r²SCAN+rVV10", "before_relaxation": {"source": "a calculated one from the Open Quantum Materials Database", "space_group": "P1", "cell": {"a": 7.043, "b": 7.135, "c": 8.969, "alpha": 89.68, "beta": 67.96, "gamma": 66.59}, "sites": [["Tl", "1a", 0, 0, 0], ["Tl", "1a", 0.1363, 0.27, 0.4285], ["Tl", "1a", 0.6044, 0.6292, 0.232], ["Tl", "1a", 0.7422, 0.9007, 0.6666], ["Ge", "1a", 0.439, 0.4971, 0.6508], ["Si", "1a", 0.3007, 0.402, 0.014], ["Se", "1a", 0.0981, 0.4787, 0.8482], ["Se", "1a", 0.1136, 0.6504, 0.2375], ["Se", "1a", 0.3499, 0.8389, 0.6003], ["Se", "1a", 0.3853, 0.0727, 0.0647], ["Se", "1a", 0.6355, 0.4153, 0.833], ["Se", "1a", 0.6369, 0.2359, 0.4211]]}}, "notes_on_the_results": {"notes": ["Through its 6 to 8 Se, each Tl shares faces with 1 to 3 Tl, edges with 6 to 8 Tl, 1 to 3 Ge and 1 to 3 Si, and corners with 5 to 7 Tl, 0 to 3 Ge and 0 to 3 Si. Through its 4 Se, Ge shares edges with 6 Tl and 1 Si, and corners with 7 Tl. Through its 4 Se, Si shares edges with 7 Tl and 1 Ge, and corners with 5 Tl.", "The formation energy is relative to hcp Tl, diamond Ge, diamond Si and trigonal Se.", "No moments survive from a start with parallel spins.", "The band gap is indirect, from a point near k = (0.57, 0.37, −0.03) to a point near k = (0.01, −0.22, 0.53). The least direct gap lies at the zone-boundary point k = (0.5, 0.5, 0). Here k is in the reciprocal axes of the conventional cell."], "on_the_method": {"known_error": "On compounds with a large volume per atom in our tests, it missed measured formation enthalpies by 0.06 eV per atom and volumes by 1.7% on average. Its competing phases and elements may have used any of our builds. Put on one zero, their energies agreed within 0.13 meV per atom in nine of ten, but about one magnetic run in fifty ended in another state."}}, "run_times": {"relaxation_and_ground_state": ["The learned potential PET-MAD, first guess at the structure, which DFT may not use (12 atoms): 12 s on 4 vCPUs (Intel Xeon).", "Our DFT code, r²SCAN+rVV10 single point (12 atoms, 36 k-points, spin-polarised): 15 s on 16 vCPUs (Intel Xeon).", "Our DFT code, r²SCAN+rVV10 single point (12 atoms, 3×3×3 k-mesh): 21 s on 4 vCPUs (Intel Xeon).", "Our DFT code, r²SCAN+rVV10 relaxation, 2 runs (12 atoms): 12 s (120 k-points, 2 steps) and 32 s (36 k-points, 9 steps) on 16 vCPUs.", "Our DFT code, r²SCAN+rVV10 single point with band energies, 3 runs (12 atoms, 36 k-points): from 9 s (bands at 60 k-points) to 27 s (bands at 106 k-points) on 16 vCPUs, summing to 52 s.", "Our DFT code, r²SCAN+rVV10 single point with band energies (12 atoms, 36 k-points, bands at 10 k-points): 30 s on 4 vCPUs (Intel Xeon).", "Our DFT code, r²SCAN+rVV10+SOC single point with band energies (12 atoms, 3×3×3 k-mesh, bands at 14 k-points): 14 s on 16 vCPUs (AMD EPYC).", "Together these used 38 vCPU-minutes."]}}